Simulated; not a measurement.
{"formula": "BaSm2Ti4O12", "space_group": "Pm", "property": "permittivity and refractive index", "units": {}, "notes": ["The real crystal is orthorhombic, with some Ba and some vacancies on the Sm sites at random. This is an ordered model of it.", "Our PAW files hold the 4f electrons of Sm in the core, as those of a trivalent ion, so its 4f moments and levels are left out unless a method treats that shell by name.", "A method without structure_from relaxed the crystal itself. Its time sums all of its runs on this crystal, with any search of magnetic orders. A method with structure_from starts from that ground state, whose runs its time leaves out, and so does one with relaxed_again_from, which then relaxes the crystal by its own method. Runs on elements and free atoms, which many crystals share, are mostly left out too. Machines differ, so like runs' times can differ severalfold. K-points are counted before symmetry."], "caution": "Some of these results are doubtful; see the notes after them.", "calculated": {"the local density approximation": [{"method": "LDA", "program": "The DFT code and perhaps", "structure_from": "LDA", "calculation": "the dielectric response", "qualified_as": {"refractive index": "of the electrons alone, at long wavelengths", "birefringence": "of the electrons alone, at long wavelengths; in size"}, "values": {"electronic permittivity": 6.17, "refractive index": 2.48, "birefringence": 0.0698}, "details": {"electronic permittivity": "a mean over directions, with 6.22 along a, 6.31 across it in the plane of a and b, and 5.96 normal to that of the calculated Pm cell", "refractive index": "a mean over directions, with 2.49 along a, 2.51 across it in the plane of a and b, and 2.44 normal to that of the calculated Pm cell"}, "vCPU_hours": 505, "longest_run": "LDA DFPT Γ-point phonons, permittivity and Born charges with their ground state, unfinished (171 atoms, 8 k-points): 15 h on 32 vCPUs (AMD EPYC)"}], "GGAs": [{"method": "BLYP", "program": "The DFT code and perhaps", "structure_from": "BLYP", "calculation": "the dielectric response", "qualified_as": {"refractive index": "of the electrons alone, at long wavelengths", "birefringence": "of the electrons alone, at long wavelengths; in size"}, "values": {"electronic permittivity": 5.59, "refractive index": 2.36, "birefringence": 0.111}, "details": {"electronic permittivity": "a mean over directions, with 5.5 along a, 5.89 across it in the plane of a and b, and 5.37 normal to that of the calculated Pm cell", "refractive index": "a mean over directions, with 2.34 along a, 2.43 across it in the plane of a and b, and 2.32 normal to that of the calculated Pm cell"}, "vCPU_hours": 505, "longest_run": "BLYP DFPT Γ-point phonons, permittivity and Born charges with their ground state, unfinished (171 atoms, 8 k-points): 15 h on 32 vCPUs (Intel Xeon)"}, {"method": "PBE", "program": "The DFT code and perhaps", "structure_from": "PBE", "calculation": "the dielectric response", "qualified_as": {"refractive index": "of the electrons alone, at long wavelengths", "birefringence": "of the electrons alone, at long wavelengths; in size"}, "values": {"electronic permittivity": 5.91, "refractive index": 2.43, "birefringence": 0.0827}, "details": {"electronic permittivity": "a mean over directions, with 5.94 along a, 6.1 across it in the plane of a and b, and 5.7 normal to that of the calculated Pm cell", "refractive index": "a mean over directions, with 2.44 along a, 2.47 across it in the plane of a and b, and 2.39 normal to that of the calculated Pm cell"}, "vCPU_hours": 502, "longest_run": "PBE DFPT Γ-point phonons, permittivity and Born charges with their ground state, unfinished (171 atoms, 8 k-points): 15 h on 32 vCPUs (AMD EPYC)"}, {"method": "PBEsol", "program": "The DFT code and perhaps", "structure_from": "PBEsol", "calculation": "the dielectric response", "qualified_as": {"refractive index": "of the electrons alone, at long wavelengths", "birefringence": "of the electrons alone, at long wavelengths; in size"}, "values": {"electronic permittivity": 6.11, "refractive index": 2.47, "birefringence": 0.071}, "details": {"electronic permittivity": "a mean over directions, with 6.17 along a, 6.26 across it in the plane of a and b, and 5.91 normal to that of the calculated Pm cell", "refractive index": "a mean over directions, with 2.48 along a, 2.5 across it in the plane of a and b, and 2.43 normal to that of the calculated Pm cell"}, "vCPU_hours": 572, "longest_run": "PBEsol DFPT Γ-point phonons, permittivity and Born charges with their ground state, unfinished (171 atoms, 8 k-points): 15 h on 32 vCPUs (AMD EPYC)"}, {"method": "revPBE", "program": "The DFT code and perhaps", "structure_from": "revPBE", "calculation": "the dielectric response", "qualified_as": {"refractive index": "of the electrons alone, at long wavelengths", "birefringence": "of the electrons alone, at long wavelengths; in size"}, "values": {"electronic permittivity": 5.67, "refractive index": 2.38, "birefringence": 0.103}, "details": {"electronic permittivity": "a mean over directions, with 5.6 along a, 5.95 across it in the plane of a and b, and 5.46 normal to that of the calculated Pm cell", "refractive index": "a mean over directions, with 2.37 along a, 2.44 across it in the plane of a and b, and 2.34 normal to that of the calculated Pm cell"}, "vCPU_hours": 504, "longest_run": "revPBE DFPT Γ-point phonons, permittivity and Born charges with their ground state, unfinished (171 atoms, 8 k-points): 15 h on 32 vCPUs (Intel Xeon)"}, {"method": "RPBE", "program": "The DFT code and perhaps", "structure_from": "RPBE", "calculation": "the dielectric response", "qualified_as": {"refractive index": "of the electrons alone, at long wavelengths", "birefringence": "of the electrons alone, at long wavelengths; in size"}, "values": {"electronic permittivity": 5.61, "refractive index": 2.37, "birefringence": 0.105}, "details": {"electronic permittivity": "a mean over directions, with 5.52 along a, 5.9 across it in the plane of a and b, and 5.41 normal to that of the calculated Pm cell", "refractive index": "a mean over directions, with 2.35 along a, 2.43 across it in the plane of a and b, and 2.33 normal to that of the calculated Pm cell"}, "vCPU_hours": 550, "longest_run": "RPBE DFPT Γ-point phonons, permittivity and Born charges with their ground state, unfinished (171 atoms, 8 k-points): 15 h on 32 vCPUs (Intel Xeon)"}], "GGAs with dispersion forces": [{"method": "PBE+D3", "program": "The DFT code and perhaps", "structure_from": "PBE+D3", "calculation": "the dielectric response", "qualified_as": {"refractive index": "of the electrons alone, at long wavelengths", "birefringence": "of the electrons alone, at long wavelengths; in size"}, "values": {"electronic permittivity": 6.02, "refractive index": 2.45, "birefringence": 0.0775}, "details": {"electronic permittivity": "a mean over directions, with 6.07 along a, 6.18 across it in the plane of a and b, and 5.8 normal to that of the calculated Pm cell", "refractive index": "a mean over directions, with 2.46 along a, 2.49 across it in the plane of a and b, and 2.41 normal to that of the calculated Pm cell"}, "vCPU_hours": 503, "longest_run": "PBE+D3 DFPT Γ-point phonons, permittivity and Born charges with their ground state, unfinished (171 atoms, 8 k-points): 15 h on 32 vCPUs (AMD EPYC)"}, {"method": "revPBE+D3", "program": "The DFT code and perhaps", "structure_from": "revPBE+D3", "calculation": "the dielectric response", "qualified_as": {"refractive index": "of the electrons alone, at long wavelengths", "birefringence": "of the electrons alone, at long wavelengths; in size"}, "values": {"electronic permittivity": 5.99, "refractive index": 2.45, "birefringence": 0.0793}, "details": {"electronic permittivity": "a mean over directions, with 6.03 along a, 6.15 across it in the plane of a and b, and 5.77 normal to that of the calculated Pm cell", "refractive index": "a mean over directions, with 2.46 along a, 2.48 across it in the plane of a and b, and 2.4 normal to that of the calculated Pm cell"}, "vCPU_hours": 509, "longest_run": "revPBE+D3 DFPT Γ-point phonons, permittivity and Born charges with their ground state, unfinished (171 atoms, 8 k-points): 15 h on 32 vCPUs (AMD EPYC)"}], "meta-GGAs": [{"method": "r²SCAN", "program": "The DFT code and perhaps", "structure_from": "r²SCAN+rVV10", "calculation": "the dielectric response", "qualified_as": {"refractive index": "of the electrons alone, at long wavelengths", "birefringence": "of the electrons alone, at long wavelengths; in size"}, "values": {"electronic permittivity": 5.53, "refractive index": 2.35, "birefringence": 0.0632}, "details": {"electronic permittivity": "a mean over directions, with 5.58 along a, 5.65 across it in the plane of a and b, and 5.36 normal to that of the calculated Pm cell", "refractive index": "a mean over directions, with 2.36 along a, 2.38 across it in the plane of a and b, and 2.32 normal to that of the calculated Pm cell"}, "vCPU_hours": 374, "longest_run": "r²SCAN+rVV10 finite-difference Γ-point phonons with their ground state, unfinished (171 atoms, 8 k-points): 20 h on 16 vCPUs (Intel Xeon)"}, {"method": "r²SCAN", "program": "The DFT code and perhaps", "structure_from": "r²SCAN+D4", "calculation": "the dielectric response", "qualified_as": {"refractive index": "of the electrons alone, at long wavelengths", "birefringence": "of the electrons alone, at long wavelengths; in size"}, "values": {"electronic permittivity": 5.51, "refractive index": 2.35, "birefringence": 0.064}, "details": {"electronic permittivity": "a mean over directions, with 5.55 along a, 5.63 across it in the plane of a and b, and 5.34 normal to that of the calculated Pm cell", "refractive index": "a mean over directions, with 2.36 along a, 2.37 across it in the plane of a and b, and 2.31 normal to that of the calculated Pm cell"}, "vCPU_hours": 425, "longest_run": "r²SCAN+D4 finite-difference Γ-point phonons with their ground state, unfinished (171 atoms, 8 k-points): 20 h on 16 vCPUs (Intel Xeon)"}]}, "without_a_value": [{"methods": ["the dielectric response, on r²SCAN", "the dielectric response, on r²SCAN+D3"], "why": "It ran, and gave no value of this that we count. Its report says: Permittivity: no result. This cell's response would need more memory than we allow."}, {"methods": ["the dielectric response, on HSE06", "the dielectric response, on HSEsol", "the dielectric response, on PBE0", "the dielectric response, on B3LYP", "the dielectric response, on r²SCANh", "the dielectric response, on r²SCAN0"], "why": "Our set-up doesn't run it: With 171 atoms, and for its electrons, symmetry and gap, the cell is over our size limit for a permittivity."}, {"methods": ["the dielectric response, on HSE06+D3"], "why": "Our set-up doesn't run it: A permittivity needs an insulator, and this crystal has no gap, or almost none. That goes by its ground state in HSE06+D3, whose gap is unsettled, and not by the real crystal."}], "notes_on_the_results": {"notes": ["The starting structure is a guess, made by putting Sm into the structure of BaNd2Ti4O12 from the Crystallography Open Database, with 171 atoms in the primitive cell."], "notes_on_several_methods": [{"methods": "all", "note": "Its relaxation moved far from the starting structure, so its bonding may differ from the real crystal's."}]}}